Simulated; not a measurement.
{"formula": "CuNbO3", "space_group": "C2/m", "property": "pair of antisites", "of": {"defect": "Cu and Nb on each other's sites", "ends_as": "another defect, in which an exchanged atom lies far from the site that it was given", "charge": 0}, "method": {"name": "r²SCAN supercell, relaxed in a fixed cell", "program": "dft", "known_error": "It wasn't checked against measurement; in seven tests a larger cell changed it by up to 0.34 eV, and may change it by more where the two atoms aren't neighbours or leave their sites."}, "notes": ["Two nearby atoms of unlike elements, from among Cu and Nb, were exchanged in a supercell of 80 atoms that repeats every 10.9 Å, and all atoms were relaxed in the fixed cell.", "Only the neutral defect was calculated, though in a crystal with a gap a charged one may cost less.", "An element's sites are numbered in the order in which the structure lists them.", "The remaining notes are on the crystal's structure and ground state.", "r²SCAN binds monovalent Cu in oxides too weakly against divalent Cu and the metal, by about 0.1 eV for each Cu atom in our test against measurement. So it makes Cu₂O unstable against CuO and Cu, though the real one is stable.", "r²SCAN puts Cu's and Ag's filled d levels too high, so such a compound's gap is typically 0.8 to 1.5 eV too narrow, and can close."], "caution": "Some of these results are doubtful; see the notes after them.", "values": {"energy_to_exchange_two_nearby_atoms_eV": 2.86}, "structure": {"cell": {"a": 9.545, "b": 8.549, "c": 6.746, "beta": 90.47}, "sites": [["Cu", "4g", 0, 0.1536, 0], ["Cu", "4i", 0.2184, 0, 0.2057], ["Nb", "4h", 0, 0.2015, 0.5], ["Nb", "4i", 0.2519, 0, 0.7297], ["O", "4i", 0.1287, 0, 0.4435], ["O", "4i", 0.3161, 0, 0.9803], ["O", "8j", 0.0956, 0.1636, 0.761], ["O", "8j", 0.131, 0.3381, 0.3913]], "relaxed_in": "r²SCAN", "starting_structure": "a measured one from the Crystallography Open Database"}, "ground_state": {"method": "r²SCAN", "program": "dft", "energy_above_hull_meV_per_atom": 32, "magnetic_order": "none"}, "notes_on_the_results": {"notes": ["The cheapest pair is Cu2–Nb1 (3.36 Å), whose exchange takes 2.86 eV.", "The exchanged Nb ends 1.3 Å and the exchanged Cu ends 1.3 Å from the site that it was given, so the energy is that of what the swap turns into, and not of a plain pair of antisites. The distances that shorten by 0.4 Å or more, to under 3.6 Å, are 1 Nb–O from 3.26 to 1.85 Å, 1 Nb–O from 3.36 to 2.00 Å, 1 Nb–O from 3.39 to 2.18 Å, 1 Nb–Nb from 4.31 to 3.25 Å, 1 Nb–Nb from 4.19 to 3.29 Å, 1 Cu–Cu from 4.19 to 2.71 Å and 12 more, which may include new bonds. Besides, 1 Nb, 1 Cu and 1 O move by 0.7 to 1.3 Å.", "The crystal's gap in r²SCAN is 1.23 eV, and the swap leaves 2.0 electrons in it, about 0.3 eV above the valence band.", "A learned potential (PET-OMat) finds the crystal itself ready to distort, which may be its own error, so DFT started from the undistorted crystal. Other minima weren't looked for, and one may be lower. Also relaxed: Cu1–Nb1 (3.40 Å), 0.08 eV higher; Cu1–Nb2 (3.30 Å), 0.45 eV higher; Cu2–Nb2 (3.55 Å), 0.72 eV higher; Cu2–Nb2 (3.23 Å), 1.16 eV higher."]}, "run_times": {"this_property": ["The learned potential PET-OMat, relaxations of a supercell with an antisite pair (80 atoms, 5 defect positions): 88 s on 16 vCPUs (AMD EPYC).", "r²SCAN relaxation in a fixed cell, 6 runs (80 atoms, 9 k-points): from 96 s (10 steps) to 3.3 min (17 steps) on 16 vCPUs, summing to 14 min.", "r²SCAN single point, 13 runs (80 atoms): from 45 s (16 k-points) to 90 s (9 k-points, spin-polarised) on 16 vCPUs (AMD EPYC), summing to 14 min.", "r²SCAN single point, 2 runs (20 atoms): 10 s (64 k-points) and 11 s (36 k-points) on 4 vCPUs (AMD EPYC).", "Together these used 7.9 vCPU-hours.", "Its runs, timed or not, include those on the perfect crystal."]}}